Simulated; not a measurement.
{"formula": "SrFe2(SO3)4", "space_group": "P2/m", "property": "orbital make-up of the electronic states", "method": {"name": "r²SCAN+U (U = 2.5 eV on Fe), with Löwdin's projections of the states", "program": "our DFT code", "known_error": "In our tests on eleven compounds of Cr to Ni, VASP's U, which acts on other orbitals than our DFT code's, gave the d states 1 to 9 points more of the valence edge, in one made the lowest empty state another band's, and moved the d states' centre up by up to 0.4 eV and the anion's p down by up to 0.6 in the five where those were compared, while another choice of orbitals often changes a share by 10 to 60% of itself."}, "notes": ["Our DFT code projects the states on free atoms' orbitals, made orthogonal by Löwdin's method, and our own script averages over energy, so counts and shares are approximate.", "A shell's centre is the mean energy of the middle 80% of its filled states, over all its element's atoms, and its marks are the means around their 10% and 90% points. Its count includes its share of the bonds, so a formally empty shell has one too.", "What a shell has below the lowest energy that is counted, as in the 2s bands of N, O and F, is left out, so its count can be short.", "Energies are from the valence-band top, and states are counted down to −12 eV. A shell may have gaps between its marks, so its centre is a mean and needn't be a level. Weight in a distant band can pull a mark far out, and the centre too.", "The U lowers the filled states of the shell that it acts on and raises the empty ones, so these figures depend on its size.", "The shares of the highest filled and the lowest empty state are means over any states that are degenerate with them. Those within 0.3 eV can differ, since a flatter band nearby can outweigh that state.", "The rest of the states lies in shells that aren't named, such as most elements' outer s, or in no orbital, as between the atoms. Most metals' empty p shells aren't projected on, so their neighbours' counts and shares take in part of that weight.", "The empty d shell of Sr is projected on for the shares, and not for the counts.", "The d shell of Sr is wide enough to take in part of the neighbours' states, so its weight in the filled states can be too high.", "The remaining notes are on the crystal's structure and ground state.", "In our tests on oxides, the gap in r²SCAN with a U missed measured ones by 0.5 eV on average, and was about as often too wide as too narrow.", "r²SCAN+U can choose the wrong magnetic order, or give one to a crystal that really has none."], "values": {"filled_shells": {"Fe 3d": {"electrons_per_atom": 5.6, "centre_eV": -6.28, "lower_mark_eV": -8.1, "upper_mark_eV": -2.4}, "S 3p": {"electrons_per_atom": 2.1, "centre_eV": -5.13, "lower_mark_eV": -7.5, "upper_mark_eV": -0.4}, "O 2p": {"electrons_per_atom": 5.0, "centre_eV": -3.58, "lower_mark_eV": -7.9, "upper_mark_eV": -0.8}}, "shares_within_0.3_eV_of_the_valence_band_top_percent": {"O 2p": 57, "S 3p": 21, "Fe 3d": 3, "Sr 4d": 2, "the rest": 17}, "shares_within_0.3_eV_of_the_conduction_band_bottom_percent": {"Fe 3d": 90, "O 2p": 7, "S 3p": 1, "the rest": 1}, "shares_of_the_highest_filled_state_percent": {"O 2p": 57, "S 3p": 21, "Sr 4d": 3, "Fe 3d": 3, "the rest": 17}, "shares_of_the_lowest_empty_state_percent": {"Fe 3d": 91, "O 2p": 5, "S 3p": 1, "Sr 4d": 1, "the rest": 2}}, "structure": {"cell": {"a": 7.029, "b": 5.217, "c": 7.137, "beta": 91.8}, "sites": [["Sr", "1a", 0, 0, 0], ["Fe", "1c", 0, 0, 0.5], ["Fe", "1e", 0.5, 0.5, 0], ["S", "2m", 0.3942, 0, 0.7779], ["S", "2n", 0.2012, 0.5, 0.3702], ["O", "2m", 0.2664, 0, 0.6024], ["O", "2n", 0.3671, 0.5, 0.2411], ["O", "4o", 0.077, 0.2665, 0.3049], ["O", "4o", 0.3193, 0.2274, 0.8967]], "relaxed_in": "r²SCAN+U (U = 2.5 eV on Fe)", "starting_structure": "a calculated one from the Open Quantum Materials Database"}, "ground_state": {"method": "r²SCAN+U", "program": "our DFT code", "energy_above_hull_meV_per_atom": 158, "magnetic_order": "antiferromagnetic"}, "run_times": {"this_property": ["Our DFT code, r²SCAN+U single point with density of states, 2 runs (38 atoms, 36 k-points, 392-point k-mesh for the density of states, spin-polarised): 2.8 to 3.0 min each on 16 vCPUs (AMD EPYC).", "Of these, the runs added for the analysis of the shells (methods run: r²SCAN+U) used 45 vCPU-minutes.", "Of these, the runs added for the analysis of the band edges (methods run: r²SCAN+U) used 48 vCPU-minutes.", "A calculation may also rest on runs that weren't added for it."]}}